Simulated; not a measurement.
{"formula": "Ba4As2Te", "space_group": "I4_1/amd", "property": "infrared spectrum", "method": {"name": "r²SCAN+rVV10, from the harmonic vibrations at Γ and the Born charges, with the response to a field in r²SCAN", "program": "dft", "known_error": "In our tests of r²SCAN on 200 measured infrared and Raman lines of 41 crystals, half of the frequencies were within 1.6% and nine in ten within 7%, soft ones worst, but no intensity was compared with a measurement."}, "notes": ["By symmetry, the optical modes are 2A1g + 3B1g + B2g + 4Eg, seen in Raman spectra alone; 4A2u + 6Eu, seen in infrared spectra alone; and 2A1u + A2g + 2B1u + 4B2u, seen in neither.", "Only a few kinds of bond are examined in naming a mode's motion, so it may also stretch others.", "The lines are at their harmonic, transverse frequencies, and a negative one is imaginary. Stability away from Γ wasn't calculated. Intensities are areas, averaged over directions and for a mole of the formula as it's written. A relative one has the largest as 100, and is null where symmetry forbids the line. Brackets give the direction of the field that is absorbed. Only the main shares of the kinetic energy are given.", "The values leave out spin–orbit coupling.", "The remaining notes are on the crystal's structure and ground state.", "Without spin–orbit coupling, a narrow gap in r²SCAN+rVV10 of a compound of Sb, Te, Hg or Tl can be too wide as well as too narrow."], "values": {"infrared_active_lines": 10, "strongest_line_cm-1": null, "as_calculated_for_the_unstable_structure": {"strongest_line_cm-1": 131, "its_intensity_km_per_mol": 497, "total_intensity_km_per_mol": 1434, "highest_polar_longitudinal_frequency_cm-1": 181, "lines": [{"frequency_cm-1": -37, "symmetry": "B1u", "relative_intensity": null, "raman_active": false, "kinetic_energy": "Ba 51%, As 49%"}, {"frequency_cm-1": 29, "symmetry": "A2u (∥ c)", "relative_intensity": 17, "raman_active": false, "kinetic_energy": "Te 68%, Ba 26%"}, {"frequency_cm-1": 41, "symmetry": "Eu (⊥ c)", "relative_intensity": 0, "raman_active": false, "kinetic_energy": "Ba 76%, As 22%"}, {"frequency_cm-1": 42, "symmetry": "B1g", "relative_intensity": null, "raman_active": true, "kinetic_energy": "Te 89%"}, {"frequency_cm-1": 54, "symmetry": "Eu (⊥ c)", "relative_intensity": 2, "raman_active": false, "kinetic_energy": "Ba 63%, As 20%, Te 16%"}, {"frequency_cm-1": 60, "symmetry": "Eg", "relative_intensity": null, "raman_active": true, "kinetic_energy": "Ba 72%, Te 28%"}, {"frequency_cm-1": 68, "symmetry": "A2g", "relative_intensity": null, "raman_active": false, "kinetic_energy": "Ba 100%"}, {"frequency_cm-1": 70, "symmetry": "Eg", "relative_intensity": null, "raman_active": true, "kinetic_energy": "Ba 83%, Te 17%"}, {"frequency_cm-1": 71, "symmetry": "B2g", "relative_intensity": null, "raman_active": true, "kinetic_energy": "Ba 100%"}, {"frequency_cm-1": 79, "symmetry": "B2u", "relative_intensity": null, "raman_active": false, "kinetic_energy": "Ba 87%"}, {"frequency_cm-1": 79, "symmetry": "A1u", "relative_intensity": null, "raman_active": false, "kinetic_energy": "Ba 86%"}, {"frequency_cm-1": 83, "symmetry": "A1g", "relative_intensity": null, "raman_active": true, "kinetic_energy": "Ba 100%"}, {"frequency_cm-1": 88, "symmetry": "A2u (∥ c)", "relative_intensity": 9, "raman_active": false, "kinetic_energy": "Ba 71%"}, {"frequency_cm-1": 89, "symmetry": "B1g", "relative_intensity": null, "raman_active": true, "kinetic_energy": "Ba 89%"}, {"frequency_cm-1": 89, "symmetry": "B1u", "relative_intensity": null, "raman_active": false, "kinetic_energy": "As 51%, Ba 49%", "motion": "stretches Ba–As"}, {"frequency_cm-1": 96, "symmetry": "Eu (⊥ c)", "relative_intensity": 0, "raman_active": false, "kinetic_energy": "Te 49%, As 39%"}, {"frequency_cm-1": 103, "symmetry": "Eg", "relative_intensity": null, "raman_active": true, "kinetic_energy": "Ba 78%, Te 22%"}, {"frequency_cm-1": 104, "symmetry": "A1u", "relative_intensity": null, "raman_active": false, "kinetic_energy": "As 86%", "motion": "stretches Ba–As"}, {"frequency_cm-1": 107, "symmetry": "Eg", "relative_intensity": null, "raman_active": true, "kinetic_energy": "Ba 67%, Te 33%"}, {"frequency_cm-1": 109, "symmetry": "B2u", "relative_intensity": null, "raman_active": false, "kinetic_energy": "Ba 79%, As 21%"}, {"frequency_cm-1": 110, "symmetry": "B1g", "relative_intensity": null, "raman_active": true, "kinetic_energy": "Ba 100%"}, {"frequency_cm-1": 113, "symmetry": "Eu (⊥ c)", "relative_intensity": 73, "raman_active": false, "kinetic_energy": "Ba 46%, As 37%, Te 17%", "motion": "stretches Ba–As"}, {"frequency_cm-1": 123, "symmetry": "A1g", "relative_intensity": null, "raman_active": true, "kinetic_energy": "Ba 100%"}, {"frequency_cm-1": 128, "symmetry": "A2u (∥ c)", "relative_intensity": 38, "raman_active": false, "kinetic_energy": "As 77%, Ba 23%", "motion": "stretches Ba–As"}, {"frequency_cm-1": 131, "symmetry": "Eu (⊥ c)", "relative_intensity": 100, "raman_active": false, "kinetic_energy": "As 78%, Ba 22%", "motion": "stretches Ba–As"}, {"frequency_cm-1": 134, "symmetry": "B2u", "relative_intensity": null, "raman_active": false, "kinetic_energy": "As 75%, Ba 25%", "motion": "stretches Ba–As"}, {"frequency_cm-1": 152, "symmetry": "Eu (⊥ c)", "relative_intensity": 2, "raman_active": false, "kinetic_energy": "As 85%", "motion": "stretches Ba–As"}, {"frequency_cm-1": 153, "symmetry": "A2u (∥ c)", "relative_intensity": 46, "raman_active": false, "kinetic_energy": "As 85%", "motion": "stretches Ba–As"}, {"frequency_cm-1": 162, "symmetry": "B2u", "relative_intensity": null, "raman_active": false, "kinetic_energy": "As 91%", "motion": "stretches Ba–As"}]}}, "structure": {"origin_choice": 2, "cell": {"a": 10.544, "c": 10.757}, "sites": [["Ba", "16h", 0, 0.067, 0.7124], ["As", "8c", 0, 0, 0], ["Te", "4b", 0, 0.25, 0.375]], "relaxed_in": "r²SCAN+rVV10", "starting_structure": "a calculated one from the Alexandria database"}, "ground_state": {"method": "r²SCAN+rVV10", "program": "dft", "energy_above_hull_meV_per_atom": 77, "magnetic_order": "none"}, "notes_on_the_results": {"notes": ["No line or strength counts as a value, since the structure is unstable.", "The Born charges, as means over directions and each element's atoms, are 2.25 for Ba, −3.23 for As and −2.51 for Te. A line's dipole needn't follow from the mean Born charges, since their principal values run from −4.16 to −2.50 for As.", "An imaginary frequency means that in r²SCAN+rVV10 the crystal would distort along that vibration. Moving the atoms along the vibration at 37i cm⁻¹ would lower the space group to I-42d."]}, "run_times": {"this_property": ["r²SCAN+rVV10 finite-difference Γ-point phonons with their ground state, 2 runs (14 atoms): 54 s (45 k-points) and 3.9 min (192 k-points) on 16 vCPUs (AMD EPYC).", "r²SCAN DFPT permittivity and Born charges with their ground state (14 atoms, 45 k-points, further k-points of its own for the field's response): 51 s on 16 vCPUs (Intel Xeon).", "Together these used 90 vCPU-minutes."]}}